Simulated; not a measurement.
{"formula": "FePdPtZn", "space_group": "I-4m2", "property": "electric field gradients and quadrupole couplings", "method": {"name": "r²SCAN", "program": "our DFT code", "known_error": "These runs use our DFT code's usual PAW data, as the ground state did."}, "notes": ["The gradients are for atoms at rest. Vzz is the tensor's principal value of largest size. A coupling is the size of eQVzz/h, for the isotope's tabulated quadrupole moment Q (Stone, IAEA, INDC(NDS)-0833, 2021).", "Spin–orbit coupling is left out, which can move the gradients at and beside Pt. In our tests it moved some heavy elements' by next to nothing, and Bi's in Bi₂Se₃ by over half.", "We haven't compared a gradient at Pt with measurement, so the known error doesn't cover it.", "The gradients are those of the magnetic state, whose order, uneven filling of the orbitals or slight distortion can give a site a gradient or an asymmetry that the structure's symmetry forbids. Where it makes a site's atoms differ, the largest is given. An NQR line leaves out the hyperfine field of that order, which would split it.", "The remaining notes are on the crystal's structure and ground state.", "r²SCAN puts the magnetic metals Cr, Fe and Co too low in energy beside many of their compounds, so one that has been made can seem unstable, most of all where that element is among its competing phases.", "r²SCAN can give a metal moments that are too large, or that the real one lacks, and can choose the wrong order."], "caution": "Some of these results are doubtful; see the notes after them.", "structure": {"cell": {"a": 3.991, "c": 7.031}, "sites": [["Fe", "2a", 0, 0, 0], ["Pd", "2c", 0, 0.5, 0.25], ["Pt", "2d", 0, 0.5, 0.75], ["Zn", "2b", 0, 0, 0.5]], "relaxed_in": "r²SCAN", "starting_structure": "a calculated one from the Alexandria database"}, "values": {"sites": {"Fe": {"Vzz_1e21_V_per_m2": null}, "Pd": {"Vzz_1e21_V_per_m2": 2.9, "asymmetry": 0.0, "isotope": "105Pd", "quadrupole_coupling_size_MHz": 46.2, "highest_NQR_line_MHz": 13.9}, "Pt": {"Vzz_1e21_V_per_m2": 6.72, "asymmetry": 0.0, "Vzz_axis": "along c"}, "Zn": {"Vzz_1e21_V_per_m2": -1.29, "asymmetry": 0.0, "isotope": "67Zn", "quadrupole_coupling_size_MHz": 3.8, "highest_NQR_line_MHz": 1.14}}}, "ground_state": {"method": "r²SCAN", "program": "our DFT code", "energy_above_hull_meV_per_atom": 44, "magnetic_order": "ferromagnetic"}, "notes_on_the_results": {"notes": ["In 10²¹ V/m², Vzz comes out as +0.29 (asymmetry 0.00) at Fe. That isn't given as a value, since it changes much with the k-points.", "By Löwdin's projections in our DFT code, Pt's d orbitals hold 9.20 electrons, and dxy + dx²−y² − (dxz + dyz)/2 − dz² is −0.01, with z along the axis of Vzz. These counts move charge from anions to cations, so they compare only between sites with like neighbours, and to about 0.03 electron. A positive imbalance makes Vzz more positive, but uneven p orbitals, which aren't counted, often outweigh it.", "The gradient at Pd and Pt is what is left of large parts that cancel. In our repeats of gradients over 0.3 × 10²¹ V/m² that passed our other checks, our DFT code's and VASP's sizes differed by over a quarter at 3 of 36 sites of Pd.", "At Pd and Zn, a coarser mesh of k-points may change the gradient by up to a quarter, or by 0.04 × 10²¹ V/m² where it is small.", "The remaining notes are on the crystal's structure and ground state.", "The crystal's relaxation began in space group F-43m with 4 atoms in the primitive cell, and didn't keep that symmetry."]}, "run_times": {"this_property": ["Our DFT code, r²SCAN single point with electric field gradients (16 atoms, 864 k-points, spin-polarised): 2.0 min on 16 vCPUs (Intel Xeon).", "Our DFT code, r²SCAN single point with electric field gradients on a coarser k-mesh as a check (16 atoms, 392 k-points, spin-polarised): 1.8 min on 4 vCPUs (Intel Xeon).", "Our DFT code, r²SCAN single point (16 atoms, 1,024 k-points, spin-polarised): 2.8 min on 16 vCPUs (AMD EPYC).", "Together these used 84 vCPU-minutes."]}}